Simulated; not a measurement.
{"formula": "KNaZnO2", "space_group": "C2/c", "property": "lattice thermal conductivity", "of": {"temperature_K": 600}, "method": {"name": "the phonons' Boltzmann equation with three-phonon, four-phonon and isotope scattering, and wave-like tunnelling between branches, on forces from r²SCAN", "program": "The DFT code, phono3py 4.13 and FourPhonon 1.3, with our own scripts for the force constants", "known_error": "In our tests near 300 K, some in PBEsol, crystals that were too anharmonic for this method or had imaginary modes came out at 0.3 to 4 times the measured value."}, "notes": ["Wavevectors q are in the reciprocal axes of the conventional cell. After ≡ comes the shortest equivalent one.", "The remaining notes are on the crystal's structure and ground state.", "A measured crystal that otherwise matches it is reported with a distortion to a lower symmetry, which the calculated one lacks.", "The gap of an oxide of Zn, Cd, In or tetravalent Sn in r²SCAN is often half the real one."], "caution": "Some of these results are doubtful; see the notes after them.", "structure": {"cell": {"a": 6.986, "b": 9.611, "c": 5.514, "beta": 126.23}, "sites": [["K", "4e", 0, 0.1254, 0.25], ["Na", "4e", 0, 0.7711, 0.25], ["Zn", "4e", 0, 0.4901, 0.25], ["O", "8f", 0.181, 0.3925, 0.1326]], "relaxed_in": "r²SCAN", "starting_structure": "a measured one from the Crystallography Open Database"}, "values": {"conductivity_W_per_m_K": null}, "ground_state": {"method": "r²SCAN", "program": "dft", "energy_above_hull_meV_per_atom": 0, "magnetic_order": "none"}, "notes_on_the_results": {"notes": ["The conductivity isn't settled, since in displacements as large as thermal motion's at 600 K the cubic forces are 35.2% of the harmonic ones, and we trust force constants of the lattice at rest only up to 30%. The fitted force constants give no imaginary phonon.", "Its phonons' widths are on average 16.0% of their frequencies, counting none as over 100%, where we trust this perturbation theory only up to 8%. Without four-phonon scattering, whose calculated rates are unsure once they are so high, the mean width would be 9.1%. The solution itself came to 0.98 W/(m K), as a mean over directions. That and the figures below may be far off, and count as no values. In our tests, crystals that were too anharmonic mostly came out at 0.4 to 0.9 times their measured conductivities, but CuI at 4 times. The force constants were fitted to the forces in 142 randomly displaced supercells, with Born charges found by perturbation theory with r²SCAN.", "By direction, the solution came to 1.14 W/(m K) along a, 0.70 along b and 1.30 along c, and its principal values are 0.70, 0.93 and 1.32. The lowest lies along b.", "The heat capacity is 2.67 MJ/(m³ K). In displacements as large as classical thermal motion's, the cubic forces are 35% of the harmonic ones. The strongest bonds set that figure, which says little of a loosely held atom. Over all the modes, most of which carry little heat, the phonons' widths are on average 16.0% of their frequencies, and would be 9.1% without four-phonon scattering. Four-phonon collisions make 39% of the scattering of those that carry the heat.", "Half of the heat is carried by phonons below 102 cm⁻¹, and nine tenths below 345, in a spectrum that reaches 556. Half is carried by free paths of over 0.85 nm, in modes that hold 3.4% of the heat capacity. Half is carried by phonons that are faster than 2.3 km/s, and half by those that live longer than 0.41 ps. These medians follow whichever modes still carry the heat, so more scattering can raise them.", "By frequency, in steps of 50 cm⁻¹ from zero, the shares of the heat are 34, 16, 17, 10, 8, 5, 1, 4 and 3%, with 3% above 450. By branch, counted from the lowest at each wavevector, the first 6 carry 13, 19, 13, 3, 2 and 2%, and the other 24 together 48%.", "These are the 8 modes with the largest shares of the heat on this mesh of 990 wavevectors, each with its number of equivalent wavevectors, its frequency, speed and lifetime, and their joint share: branch 3 at q = (1/9, 0, 0), ×2, 36 cm⁻¹, 5.3 km/s, 4.4 ps, 2.4%; branch 2 at q = (1/9, 1/5, −1/11), ×4, 26 cm⁻¹, 3.7 km/s, 4.3 ps, 2.2%; branch 2 at q = (1/9, 0, −1/11), ×2, 18 cm⁻¹, 3.4 km/s, 9.1 ps, 1.9%; branch 2 at q = (1/9, 1/5, 0), ×4, 27 cm⁻¹, 2.9 km/s, 6.1 ps, 1.9%; branch 3 at q = (0, 1/5, 0), ×2, 33 cm⁻¹, 4.6 km/s, 3.4 ps, 1.8%; branch 3 at q = (0, 0, 1/11), ×2, 39 cm⁻¹, 5.8 km/s, 1.8 ps, 1.2%; branch 2 at q = (0, 1/5, 1/11), ×4, 30 cm⁻¹, 3.0 km/s, 3.4 ps, 1.1%; branch 3 at q = (1/9, 1/5, 0), ×4, 48 cm⁻¹, 4.4 km/s, 1.3 ps, 0.9%. The modes nearest Γ also stand for the longer waves that the mesh misses, so their shares, and those of the lowest frequencies, depend on the mesh. The four-phonon rates are sampled at random, so the lifetime and share of a mode that is scattered mostly that way can be far off.", "It would be 47% higher without four-phonon scattering, the same with one isotope of each element, and the same by relaxation times, which treat every collision as resisting the flow. Tunnelling between modes gives 50% of it, or 0.49 W/(m K), which is left out of the shares of the heat above. Our own correction for the longest sound waves, which phono3py's mesh samples poorly, gives 4% of the conductivity. In grains of 100 nm, whose walls scatter every phonon, it is 0.96 W/(m K), or 98% as much. That includes 0.49 W/(m K) of tunnelling, which was calculated again with the walls' scattering added to the modes' widths. Of the heat in those grains, tunnelling aside, half is carried below 107 cm⁻¹ and nine tenths below 354, and the lowest three branches carry 43%. With tunnelling, the conductivity within such a grain is 1.11 W/(m K) along a, 0.69 along b and 1.28 along c. Tunnelling isn't calculated again for the mean values without four-phonon scattering and with one isotope of each element, but is held at 0.49 W/(m K).", "By the fitted force constants, the lowest optical mode at Γ is 53 cm⁻¹, with 57% of its kinetic energy on K, 17% on Zn, 14% on O and 12% on Na; and the lowest mode of the waves that double the cell, at the zone-boundary point q = (1, 0, 0) ≡ (0, 1, 0), is 42 cm⁻¹, with 53% of its kinetic energy on K, 24% on Na and 22% on O. A mode can be low because its atoms are heavy, so these shares needn't show which atom is held most loosely.", "At 600 K its phonons are strongly damped. Heat then also shifts their frequencies, which is left out, and can change the value by a third or more.", "A separate calculation of its harmonic spectrum, by frozen waves, found no imaginary mode at its own wavevectors.", "The remaining notes are on the crystal's structure and ground state.", "The crystal's relaxation began in space group P2_1/c with 20 atoms in the primitive cell, and ended within 0.03 Å of the higher symmetry of space group C2/c."]}, "run_times": {"this_property": ["Drawing of randomly displaced supercells: 2 s on 4 vCPUs (AMD EPYC).", "r²SCAN single point, 116 runs: from 7 s (30 atoms, 4 k-points) to 24 s (40 atoms, 2×2×2 k-mesh) on 4 vCPUs (AMD EPYC), summing to 33 min.", "r²SCAN single point, 30 runs: from 5 s to 15 s (both of those: 50 atoms, 2×2×2 k-mesh) on 16 vCPUs, summing to 4.3 min.", "r²SCAN DFPT permittivity and Born charges with their ground state (10 atoms, 90 k-points, further k-points of its own for the field's response): 13 s on 16 vCPUs (AMD EPYC).", "phono3py and FourPhonon, phonon Boltzmann transport with three-phonon scattering and randomly sampled four-phonon processes, after a fit of force constants to given forces (10 atoms, 990 three-phonon q-points): 6.8 min on 16 vCPUs (AMD EPYC).", "Together these used 5.2 vCPU-hours."]}}